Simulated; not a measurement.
{"formula": "SrAl2Sb2O7", "space_group": "R32", "property": "phonon spectrum", "method": {"name": "harmonic phonons by finite displacements in r²SCAN", "program": "The DFT code for the forces and phonopy 4.13 for the dynamical matrices, with our own scripts for the force constants, their interpolation and the sums", "known_error": "In our tests of r²SCAN on insulators without moments, the highest optical frequency at Γ, without any longitudinal shift, was typically 1.3% from the measured one (91 crystals) and the entropy at 298 K 1.2% (62), with nine in ten within about 6 and 4%, but one soft polar mode was 30% too low. Those tests had phonopy's usual interpolation, and not this one, which hasn't been tested against measurement. It's least sure for the softest sound waves, which it can make too stiff or too soft, and so for the displacements, above all in layers, chains or molecules."}, "notes": ["The force constants are from frozen waves at 4 distinct wavevectors, on a superlattice that is at least 10 Å across.", "The LO–TO splitting is from Born charges and ε∞ found by perturbation theory with r²SCAN.", "The optical frequencies at Γ are without the shift of the longitudinal modes.", "The sums over the modes are given whether or not the crystal survives to each temperature, and leave out anharmonicity and thermal expansion.", "An instability between the calculated wavevectors could be missed, as could a weak one to a uniform strain.", "The Debye temperature is that of a Debye spectrum with the same mean frequency, and can lie far from the usual one, which rests on the sound waves.", "Wavevectors q are in the reciprocal axes of the conventional cell.", "The values leave out spin–orbit coupling.", "The remaining notes are on the crystal's structure and ground state.", "The gap in r²SCAN is typically 20 to 30% too narrow, by our tests."], "values": {"has_imaginary_modes": false, "highest_frequency_cm-1": 1006, "optical_frequencies_at_gamma_cm-1": [53, 53, 105, 105, 125, 125, 127, 151, 211, 227, 227, 248, 254, 254, 254, 360, 360, 383, 383, 436, 554, 554, 554, 568, 568, 680, 715, 715, 717, 717, 748, 758, 981], "highest_longitudinal_frequency_at_gamma_cm-1": 1006, "frequencies_at_zone_boundary_cm-1": {"q = (0, 0, 3/2)": [33, 33, 44, 44, 92, 95, 114, 114, 128, 128, 181, 206, 211, 211, 232, 260, 260, 268, 365, 365, 379, 379, 438, 553, 553, 569, 569, 628, 681, 715, 715, 717, 717, 746, 761, 1006], "q = (0, 1/2, 1)": [52, 71, 72, 87, 90, 105, 122, 130, 138, 153, 154, 172, 217, 221, 248, 251, 273, 285, 334, 340, 376, 390, 430, 554, 564, 588, 591, 603, 626, 714, 718, 728, 755, 786, 795, 977], "q = (1/2, 0, 1/2)": [59, 60, 81, 87, 98, 100, 115, 117, 142, 154, 156, 171, 223, 224, 248, 259, 264, 282, 329, 343, 372, 395, 430, 548, 565, 586, 591, 612, 624, 715, 716, 725, 756, 785, 800, 974]}, "dispersion_cm-1": {"(ζ, 0, 0)": {"ζ = 0": [0, 0, 0, 53, 54, 105, 105, 125, 127, 148, 151, 211, 227, 234, 248, 253, 254, 256, 360, 365, 383, 401, 436, 554, 554, 558, 568, 591, 680, 715, 715, 717, 748, 758, 813, 981], "ζ = 3/4*": [51, 61, 63, 80, 90, 104, 112, 117, 129, 141, 158, 177, 225, 232, 244, 253, 262, 271, 350, 356, 377, 392, 432, 557, 561, 577, 584, 601, 642, 715, 716, 729, 754, 767, 784, 986], "ζ = 3/2": [52, 71, 72, 87, 90, 105, 122, 130, 138, 153, 154, 172, 217, 221, 248, 251, 273, 285, 334, 340, 376, 390, 430, 554, 564, 588, 591, 603, 626, 714, 718, 728, 755, 786, 795, 977]}, "(ζ, ζ, 0)": {"ζ = 0": [0, 0, 0, 53, 54, 105, 105, 125, 127, 148, 151, 211, 227, 234, 248, 253, 254, 256, 360, 365, 383, 401, 436, 554, 554, 558, 568, 591, 680, 715, 715, 717, 748, 758, 813, 981], "ζ = 1/3*": [68, 82, 83, 96, 96, 108, 116, 122, 141, 148, 154, 156, 213, 230, 237, 257, 277, 283, 340, 345, 378, 379, 427, 545, 571, 587, 594, 613, 616, 722, 725, 727, 755, 787, 787, 974], "ζ = 1/2": [52, 71, 72, 87, 90, 105, 122, 130, 138, 153, 154, 172, 217, 221, 248, 251, 273, 285, 334, 340, 376, 390, 430, 554, 564, 588, 591, 603, 626, 714, 718, 728, 755, 786, 795, 977]}, "(0, 0, ζ)": {"ζ = 0": [0, 0, 0, 53, 53, 105, 105, 125, 125, 127, 181, 214, 227, 227, 248, 253, 253, 254, 360, 360, 383, 383, 436, 554, 554, 568, 568, 627, 680, 715, 715, 717, 717, 750, 758, 1006], "ζ = 3/4*": [19, 22, 46, 51, 55, 108, 110, 118, 120, 136, 181, 211, 216, 221, 237, 256, 259, 264, 362, 362, 381, 382, 437, 553, 554, 568, 569, 628, 680, 715, 716, 716, 717, 748, 760, 1006], "ζ = 3/2": [33, 33, 44, 44, 92, 95, 114, 114, 128, 128, 181, 206, 211, 211, 232, 260, 260, 268, 365, 365, 379, 379, 438, 553, 553, 569, 569, 628, 681, 715, 715, 717, 717, 746, 761, 1006]}}, "density_of_states": {"bin_width_cm-1": 100, "percent_of_modes": [14, 19, 17, 11, 3, 12, 5, 16, 0, 3, 0]}, "mean_frequency_cm-1": 380, "mean_frequency_by_element_cm-1": {"Sr": 119, "Al": 483, "Sb": 167, "O": 448}, "debye_temperature_of_the_mean_frequency_K": 729, "widest_gap_cm-1": 160, "branch_groups": [{"branches": 18, "range_cm-1": [0, 286], "kinetic_energy_percent": {"O": 46, "Sb": 29, "Sr": 16}}, {"branches": 2, "range_cm-1": [329, 365], "kinetic_energy_percent": {"O": 58, "Al": 38}}, {"branches": 2, "range_cm-1": [372, 401], "kinetic_energy_percent": {"O": 67, "Al": 29}}, {"branches": 1, "range_cm-1": [427, 438], "kinetic_energy_percent": {"O": 55, "Al": 40}}, {"branches": 6, "range_cm-1": [544, 681], "kinetic_energy_percent": {"O": 74, "Al": 18}}, {"branches": 6, "range_cm-1": [714, 813], "kinetic_energy_percent": {"O": 73, "Al": 26}}, {"branches": 1, "range_cm-1": [973, 1006], "kinetic_energy_percent": {"O": 81, "Al": 19}}], "zero_point_energy_meV_per_atom": 70.7, "vibrational_free_energy_meV_per_atom": {"50 K": 70, "100 K": 68, "200 K": 57, "298 K": 38, "600 K": -53, "1000 K": -229}, "vibrational_entropy_J_per_K_mol_atoms": {"50 K": 2.2, "100 K": 6.7, "200 K": 14.8, "298 K": 21.4, "600 K": 35.9, "1000 K": 47.9}, "isochoric_heat_capacity_J_per_K_mol_atoms": {"50 K": 4.2, "100 K": 8.8, "200 K": 14.7, "298 K": 18.3, "600 K": 22.7, "1000 K": 24.1}, "isochoric_specific_heat_at_298_K_J_per_g_K": 0.443, "mean_on_site_force_constant_N_per_m": {"Sr": 86, "Al": 461, "Sb": 380, "O": 248}, "rms_displacement_along_one_axis_at_298_K_Å": {"Sr": 0.098, "Al": 0.087, "Sb": 0.09, "O": 0.111}, "rms_displacement_along_one_axis_at_0_K_Å": {"Sr": 0.043, "Al": 0.046, "Sb": 0.037, "O": 0.062}, "rms_displacement_by_axis_at_298_K_Å": {"Sr": {"c": 0.094, "perpendicular to c": 0.101}, "Al": {"c": 0.095, "perpendicular to c": 0.083}, "Sb": {"c": 0.09, "perpendicular to c": 0.09}, "O": {"c": 0.117, "perpendicular to c": 0.108}}}, "structure": {"cell": {"a": 5.36, "c": 23.355}, "sites": [["Sr", "3a", 0, 0, 0], ["Al", "6c", 0, 0, 0.4263], ["Sb", "6c", 0, 0, 0.2214], ["O", "3b", 0, 0, 0.5], ["O", "18f", -0.0002, 0.613, 0.0672]], "relaxed_in": "r²SCAN", "starting_structure": "a calculated one, made by putting other elements into a structure from the Materials Project or the Crystallography Open Database and relaxing it with the learned potential PET-OMat"}, "ground_state": {"method": "r²SCAN", "program": "dft", "energy_above_hull_meV_per_atom": 25, "magnetic_order": "none"}, "notes_on_the_results": {"notes": ["For the interpolation, each force constant, apart from the dipoles' part, which is summed by Ewald's method, is shared among its pair's periodic images, with weights that fall as the seventh power of their distance, and the shares are then adjusted to meet Born and Huang's conditions of rotational invariance and zero stress. That leaves the modes at the superlattice's own wavevectors as they were calculated.", "The zone's boundary is listed only where a wave doubles the cell. The softest mode there has 57% of its kinetic energy on Sb, 22% on O and 12% on Sr, and moves the atoms mostly perpendicular to c.", "The dispersion's lines are in the reciprocal axes of the conventional cell, and run from Γ up to the wave that doubles the primitive cell. A point with * is interpolated, which is least sure for the lowest branches, and can make a real mode imaginary, or an imaginary one real. At ζ = 0 the longitudinal modes have their shift for that direction."]}, "run_times": {"this_property": ["r²SCAN single point, 17 runs: from 13 s (12 atoms, 128 k-points) to 63 s (24 atoms, 64 k-points) on 4 vCPUs, summing to 7.2 min.", "r²SCAN single point, 42 runs (24 atoms, 64 k-points): 14 to 39 s each on 16 vCPUs, summing to 13 min.", "r²SCAN DFPT permittivity and Born charges with their ground state (12 atoms, 49 k-points, further k-points of its own for the field's response): 13 s on 4 vCPUs (Intel Xeon 6975P-C).", "phonopy, phonon spectrum and thermal properties from given force constants (12 atoms): 2 s on 4 vCPUs (AMD EPYC).", "phonopy, phonon spectrum and thermal properties from given force constants (12 atoms): 21 s on 1 vCPU (Intel Xeon).", "phonopy, phonon density of states from given force constants (12 atoms): 8 s on 1 vCPU (Intel Xeon).", "phonopy, phonon dispersion from given force constants (12 atoms): 1 s on 1 vCPU (Intel Xeon).", "Together these used 4.1 vCPU-hours."]}}